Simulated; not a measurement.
{"formula": "Zr2TiIr2", "space_group": "Immm", "property": "orbital make-up of the electronic states", "method": {"name": "r²SCAN, with Löwdin's projections of the states", "program": "our DFT code", "known_error": "In our tests on 61 crystals, our DFT code and VASP agreed within 0.05 eV on a centre and 1 point on a share nine times in ten, but another choice of orbitals often changes a share by 10 to 60% of itself, and typically moves a centre by 0.1 eV, or by 0.3 for an early metal's d and 0.7 for a metal's p."}, "notes": ["Our DFT code projects the states on free atoms' orbitals, made orthogonal by Löwdin's method, and our own script averages over energy, so counts and shares are approximate.", "A shell's centre is the mean energy of the middle 80% of its filled states, over all its element's atoms, and its marks are the means around their 10% and 90% points. Its count includes its share of the bonds, so a formally empty shell has one too.", "Energies are from the Fermi level, and states are counted down to −12 eV, or −17 for Zr 4d and Ti 3d. A shell may have gaps between its marks, so its centre is a mean and needn't be a level. Weight in a distant band can pull a mark far out, and the centre too.", "Densities of states are of both spins, and are converged to about 5%, except beside narrow peaks and in dips. Those at the Fermi level are averaged over about 0.1 eV, so beside a steep edge they take in its tail.", "The rest of the states lies in shells that aren't named, such as most elements' outer s, or in no orbital, as between the atoms. Most metals' empty p shells aren't projected on, so their neighbours' counts and shares take in part of that weight.", "These states are calculated without spin–orbit coupling, which would split Ir 5d."], "structure": {"cell": {"a": 4.058, "b": 5.615, "c": 8.15}, "sites": [["Zr", "4i", 0, 0, 0.2981], ["Ti", "2b", 0, 0.5, 0.5], ["Ir", "4g", 0, 0.2632, 0]], "relaxed_in": "r²SCAN", "starting_structure": "a calculated one from the Alexandria database"}, "values": {"filled_shells": {"Zr 4d": {"electrons_per_atom": 3.0, "centre_eV": -2.33, "lower_mark_eV": -4.7, "upper_mark_eV": -0.3}, "Ti 3d": {"electrons_per_atom": 2.9, "centre_eV": -2.17, "lower_mark_eV": -4.7, "upper_mark_eV": -0.2}, "Ir 5d": {"electrons_per_atom": 7.9, "centre_eV": -3.44, "lower_mark_eV": -4.8, "upper_mark_eV": -1.7}}, "states_at_the_fermi_level_per_eV_per_atom": 0.92, "mean_states_per_eV_per_atom_in_ranges_from_the_fermi_level": {"−1.5 to 0 eV": 0.76, "−0.3 to 0 eV": 0.86, "0 to 0.3 eV": 0.89, "0 to 1.5 eV": 0.9}, "shares_at_the_fermi_level_percent": {"Zr 4d": 41, "Ti 3d": 29, "Ir 5d": 15, "the rest": 15}, "states_at_the_fermi_level_per_eV_per_atom_of_its_element": {"Zr 4d": 0.94, "Ti 3d": 1.32, "Ir 5d": 0.35}}, "ground_state": {"method": "r²SCAN", "program": "our DFT code", "energy_above_hull_meV_per_atom": 64, "magnetic_order": "none"}, "notes_on_the_results": {"notes": ["Within 1.5 eV of the Fermi level the density of states, per eV and atom and averaged over about 0.1 eV, is highest (1.17) at −0.55 eV. Within 1.5 eV of the Fermi level it is lowest (0.44) at −1.05 eV."]}, "run_times": {"this_property": ["Our DFT code, r²SCAN single point with density of states (5 atoms, 11×11×11 k-mesh, 20×20×20 k-mesh for the density of states): 30 s on 16 vCPUs (AMD EPYC)."]}}